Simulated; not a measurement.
{"formula": "BaZnSb2", "space_group": "I4/mmm", "property": "plasma frequency and Fermi velocity", "method": {"name": "r²SCAN+rVV10", "program": "The DFT code and BoltzTraP2 26.3.1", "known_error": "In our tests on 28 metals, its plasma frequencies missed the measured ones by 13% in the median and were mostly too high, most of all in the magnets Fe and FeSn, at 1.7 and 2.6 times the measured."}, "notes": ["BoltzTraP2 interpolated the bands from 11666 irreducible k-points. The sums over the Fermi surface are at 300 K, without spin–orbit coupling. The plasma frequency is Drude's, unscreened. All electrons are taken to have one mean free path λ, which isn't calculated. Correlations that make electrons heavier are left out."], "caution": "Some of these results are doubtful; see the notes after them.", "values": {"plasma_frequency_eV": 3.36, "rms_fermi_velocity_1e5_m_per_s": 10.1, "resistivity_times_mean_free_path_1e-16_ohm_m2": 53.0, "lowest_plasma_frequency_eV": null, "highest_plasma_frequency_eV": 4.09, "resistivity_times_mean_free_path_along_best_axis_1e-16_ohm_m2": 37.2, "resistivity_times_mean_free_path_along_worst_axis_1e-16_ohm_m2": null}, "structure": {"cell": {"a": 4.446, "c": 24.06}, "sites": [["Ba", "4e", 0, 0, 0.1164], ["Zn", "4d", 0, 0.5, 0.25], ["Sb", "4c", 0, 0.5, 0], ["Sb", "4e", 0, 0, 0.3168]], "relaxed_in": "r²SCAN+rVV10", "starting_structure": "a calculated one from the Materials Project"}, "ground_state": {"method": "r²SCAN+rVV10", "program": "dft", "energy_above_hull_meV_per_atom": 7, "magnetic_order": "none"}, "notes_on_the_results": {"notes": ["The plasma frequency is 4.09 eV in the ab plane and 0.67 along c, with a root mean square of 3.36. On their own k-mesh, these sums have 0.13 states per eV and atom at the Fermi level.", "The resistivity times λ is 37.2 × 10⁻¹⁶ Ω m² in the ab plane and 347 along c, with a harmonic mean of 53.0.", "The figures for the poorest direction aren't settled, since a plasma frequency differs by 0.15 eV between the two densest k-meshes that were used.", "The remaining notes are on the crystal's structure and ground state.", "The crystal lies 7 meV per atom above another structure of this formula, one built by analogy in space group Pnma.", "Spin–orbit coupling takes the ground state's density of states at the Fermi level from 0.13 to 0.16 per eV per atom."]}, "run_times": {"this_property": ["r²SCAN+rVV10 single point with band energies (8 atoms, 243 k-points, bands at 45 k-points): 17 s on 4 vCPUs (AMD EPYC).", "r²SCAN+rVV10 single point with band energies, 16 runs (8 atoms, 243 k-points): from 9 s (bands at 244 k-points) to 55 s (bands at 2,916 k-points) on 16 vCPUs (AMD EPYC), summing to 8.1 min.", "BoltzTraP2, band interpolation and Boltzmann transport, 5 runs (8 atoms): from 4 s (3 bands, 45 irreducible k-points) to 26 s (3 bands, 1,624 irreducible k-points) on 4 vCPUs (AMD EPYC), summing to 50 s.", "BoltzTraP2, band interpolation and Boltzmann transport, 2 runs (8 atoms, 4 bands): 88 s (4,468 irreducible k-points) and 14 min (11,666 irreducible k-points) on 32 vCPUs (AMD EPYC).", "Together these used 10 vCPU-hours."]}}